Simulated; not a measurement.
{"material": "amorphous SiO₂/largely crystalline HfO₂ with an oxide layer of 50% Cs and 50% Gd", "family": "dipole layers between amorphous silica and largely crystalline hafnia", "design": {"dopant": "Gd", "codopant": "Cs", "share": 50}, "added_cations_1e14_per_cm2": {"Cs": 3.63, "Gd": 3.63}, "method": "Learned potentials made this structure. NEP89 quenched the two films, and PET-MAD relaxed them, and then, with every mass set to 25 u, melted the middle of the stack at 5000 K, held it at 3200 K for 4.5 ps, cooled it to 1400 K in 9 ps and then to 100 K, and relaxed it. r²SCAN in VASP at 420 eV (PAW, Γ point, dipole correction) then relaxed it for up to 12 steps, towards 0.12 eV/Å. Atoms tagged 0 stayed where the potentials put them, and those tagged 2 moved as one body. A threshold shift is the vacuum step of a blank, which is the same stack with a layer of HfO₂, less this stack's. The learned potential is poor for open 4f shells, so it melted Y in place of Gd, and only the DFT relaxation tells the two apart. There Gd is trivalent, with its 4f electrons held in the core, so their levels are left out of the gap. Our DFT code has no PAW file of Eu, Gd or Yb with 4f in the core, so VASP calculated these cells. The undoped ones are our DFT code's.", "check_against_measurements": "This method missed its check: for six elements, differences between mean shifts were 0.32 V off, where 0.25 was allowed and predicting no change gives 0.44. That supports a large change's direction, and not its size. The other quantities are unchecked. No measured shift was compared for Cs. Measured with Gd alone, in other stacks: about −0.35 V from a cap of unknown dose, though +0.11 V without the gate's silicon overlayer (Caraveo-Frescas et al., Applied Physics Letters, 2012).", "limits": "There is no silicon channel, gate metal or fixed charge, and the layer was put at the interface by hand. The potentials have no explicit long-range electrostatics. PET-MAD's energies favour large dipoles more than r²SCAN's do, so it probably exaggerates differences between layers. The slab's free faces can set its gap. The melt's height is fixed by an assumed volume for each oxide, which the added thickness mostly repeats.", "note": "This is one small glass. Its step scatters from glass to glass by 0.6 to 1.2 V, depending on the layer, so only the mean of many is a prediction. A state's shares are of its weight inside VASP's PAW spheres, and another division would give other shares.", "zero_of_the_shifts": "The blank only adds HfO₂ to HfO₂, which should shift nothing, yet its vacuum step lies 0.26 ± 0.05 V from that of the stack with no layer, for an unknown cause. So the zero of these shifts is unsure by about that much, and those from the blank were mostly more negative than the measured ones.", "threshold_shift_of_all_cells_V": {"mean": -1.103, "standard_error": 0.09, "cells": 126, "mean_from_the_stack_with_no_layer": -0.842}, "r2SCAN": {"vacuum_step_hafnia_less_silica_eV": 1.365, "slab_gap_eV": 1.969, "highest_filled_state_shares": {"Si": 0.0, "O": 0.91, "Hf": 0.02, "Cs": 0.01, "Gd": 0.06}, "lowest_empty_state_shares": {"Si": 0.3, "O": 0.44, "Hf": 0.0, "Cs": 0.0, "Gd": 0.26}, "threshold_shift_V": -3.34, "largest_force_left_eV_per_angstrom": 0.076, "dopants": {"Cs": {"effective_coordination_number": 6.04, "oxygen_bond_angstrom": 3.028, "share_of_its_oxygens_on_Si": 0.52, "share_of_its_oxygens_on_Hf": 0.57}, "Gd": {"effective_coordination_number": 5.03, "oxygen_bond_angstrom": 2.241, "share_of_its_oxygens_on_Si": 0.4, "share_of_its_oxygens_on_Hf": 0.6}}, "Si_O_Si_bridges": 44, "oxygens_on_one_Si": 8, "O_O_bonds": 0}, "structure_from_the_learned_potentials": {"cell_angstrom": [10.5, 10.5, 30.0], "elements": "Si Si O O O Si O Si Si O O Si O O Si O O O O O O Si O O Si Si Si Si O O O Si O O O O Si O Si O O O O O Si O O O Si O O Si O Si O O Si O O O Si O Si O O O O O Si O Si O O O O Hf O Hf O Hf O O Hf O Hf Hf O O Hf O O O Hf O Hf O Hf O O O Hf O Hf O Hf Hf O Hf O O O O O O O O O O O O Hf O O O O Hf Hf O O Hf O O O Hf Hf Hf O Hf O O Hf O O O O O O Cs Cs O Cs O O Gd O Gd Cs Gd O Gd", "tags": "0110110001000111101101101011110110011101111111001001001110100000110001002121111122221222211212122111112211122121112121212212121212222122211122111111111111111111", "positions_angstrom": [[5.265, 9.789, 6.333], [7.654, 5.718, 9.41], [0.846, 2.932, 17.17], [4.364, 3.748, 6.738], [8.911, 5.447, 10.474], [10.301, 3.592, 16.077], [2.082, 4.79, 7.389], [4.171, 7.804, 8.347], [0.012, 1.104, 7.06], [4.927, 1.088, 11.507], [4.382, 6.175, 8.066], [0.307, 8.926, 6.069], [2.952, 1.602, 7.543], [0.718, 9.742, 13.786], [8.201, 8.867, 11.092], [5.796, 3.286, 13.895], [6.995, 5.234, 12.576], [5.263, 8.869, 7.711], [1.515, 5.134, 10.68], [7.066, 9.712, 10.412], [6.665, 4.502, 8.859], [3.74, 6.788, 13.288], [1.773, 2.921, 9.27], [0.81, 10.486, 6.172], [10.425, 10.342, 12.435], [8.231, 9.89, 6.306], [2.027, 9.471, 12.775], [6.533, 6.628, 11.937], [8.819, 3.218, 16.662], [2.892, 0.356, 12.849], [0.596, 0.721, 8.558], [6.76, 3.617, 12.679], [10.413, 2.952, 14.499], [3.448, 6.298, 5.697], [4.139, 8.991, 5.407], [7.671, 7.748, 12.158], [3.386, 1.364, 11.645], [2.768, 8.079, 12.926], [2.056, 1.378, 8.876], [3.685, 6.582, 14.861], [9.202, 8.267, 9.929], [10.285, 3.874, 11.871], [6.535, 6.519, 10.3], [2.808, 2.887, 11.854], [10.401, 4.723, 10.487], [10.369, 1.43, 12.412], [1.498, 8.148, 5.278], [10.365, 4.466, 8.865], [9.792, 2.817, 13.009], [6.758, 9.815, 5.647], [2.825, 8.132, 7.488], [5.615, 3.638, 9.772], [8.307, 6.558, 8.158], [2.994, 7.885, 5.881], [4.132, 8.326, 9.842], [2.871, 0.761, 10.128], [2.913, 4.441, 11.249], [8.932, 0.849, 6.697], [8.986, 9.768, 12.182], [9.318, 9.075, 5.379], [3.603, 5.219, 6.958], [0.397, 2.699, 6.95], [4.455, 2.186, 7.345], [5.073, 0.924, 6.508], [4.176, 4.333, 10.185], [8.186, 2.89, 13.065], [5.297, 2.321, 8.744], [10.45, 8.149, 7.487], [1.056, 3.74, 8.058], [5.172, 7.153, 12.615], [9.045, 8.014, 8.316], [8.076, 9.159, 7.739], [2.114, 5.676, 24.663], [4.043, 9.831, 18.983], [9.11, 5.676, 24.659], [7.174, 6.933, 16.821], [7.25, 4.163, 19.094], [4.032, 5.776, 20.612], [2.202, 8.076, 17.109], [5.641, 8.333, 19.279], [9.103, 2.866, 24.719], [2.109, 0.425, 24.669], [0.361, 1.717, 24.297], [0.365, 0.464, 22.713], [7.442, 0.205, 20.489], [9.117, 9.555, 23.199], [9.115, 0.427, 24.67], [0.36, 3.19, 22.91], [3.862, 6.965, 24.295], [5.875, 1.614, 20.328], [6.994, 6.783, 18.8], [5.612, 8.115, 24.722], [7.345, 5.734, 20.532], [5.608, 0.425, 24.655], [2.203, 8.849, 18.961], [7.37, 0.458, 22.712], [2.113, 4.303, 23.191], [8.91, 6.971, 20.684], [2.111, 4.844, 20.882], [9.095, 4.434, 21.062], [5.47, 3.161, 19.086], [5.452, 8.075, 17.082], [9.108, 4.301, 23.193], [7.348, 5.712, 22.713], [0.073, 6.0, 20.68], [4.024, 0.594, 20.544], [3.403, 2.138, 19.423], [5.605, 4.305, 23.195], [2.114, 2.868, 24.72], [0.183, 4.977, 18.917], [2.112, 8.118, 24.721], [7.607, 5.703, 15.39], [0.758, 10.189, 18.742], [5.584, 9.677, 21.073], [7.367, 8.436, 22.91], [9.185, 9.838, 21.146], [5.607, 5.673, 24.673], [7.087, 9.654, 18.898], [3.85, 0.456, 22.708], [0.096, 5.138, 15.851], [5.613, 9.547, 23.192], [5.605, 2.866, 24.72], [5.448, 5.398, 16.837], [3.863, 8.432, 22.902], [3.257, 5.413, 12.51], [3.857, 1.716, 24.289], [2.015, 3.733, 18.898], [3.859, 3.18, 22.894], [5.654, 2.489, 17.28], [7.361, 6.965, 24.297], [0.365, 8.436, 22.9], [0.367, 5.713, 22.708], [7.355, 3.186, 22.9], [0.233, 0.56, 20.425], [0.365, 6.969, 24.291], [2.114, 9.554, 23.193], [3.866, 5.709, 22.711], [3.843, 6.563, 16.958], [0.736, 2.447, 19.956], [3.984, 4.521, 19.065], [7.358, 1.719, 24.291], [9.117, 8.115, 24.722], [3.789, 7.211, 19.115], [5.563, 4.456, 21.081], [2.374, 5.277, 17.394], [8.876, 1.303, 19.619], [9.034, 7.624, 16.84], [3.015, 3.513, 14.971], [9.85, 6.738, 13.751], [1.037, 7.406, 19.627], [9.238, 0.027, 16.692], [6.382, 3.222, 11.123], [5.67, 7.012, 20.877], [5.188, 10.235, 9.873], [2.165, 10.031, 20.964], [9.257, 3.289, 18.997], [4.392, 0.118, 16.152], [0.437, 6.626, 17.383], [1.064, 9.671, 11.446], [6.72, 3.836, 15.898]]}, "structure_after_r2SCAN": {"cell_angstrom": [10.5, 10.5, 30.0], "elements": "Si Si O O O Si O Si Si O O Si O O Si O O O O O O Si O O Si Si Si Si O O O Si O O O O Si O Si O O O O O Si O O O Si O O Si O Si O O Si O O O Si O Si O O O O O Si O Si O O O O Hf O Hf O Hf O O Hf O Hf Hf O O Hf O O O Hf O Hf O Hf O O O Hf O Hf O Hf Hf O Hf O O O O O O O O O O O O Hf O O O O Hf Hf O O Hf O O O Hf Hf Hf O Hf O O Hf O O O O O O Cs Cs O Cs O O Gd O Gd Cs Gd O Gd", "tags": "0110110001000111101101101011110110011101111111001001001110100000110001002121111122221222211212122111112211122121112121212212121212222122211122111111111111111111", "positions_angstrom": [[5.265, 9.789, 6.333], [7.655, 5.718, 9.407], [1.017, 2.947, 17.012], [4.364, 3.748, 6.738], [8.923, 5.464, 10.46], [10.484, 3.579, 15.91], [2.082, 4.79, 7.389], [4.171, 7.804, 8.347], [0.012, 1.104, 7.06], [4.928, 1.151, 11.498], [4.382, 6.175, 8.066], [0.307, 8.926, 6.069], [2.952, 1.602, 7.543], [0.731, 9.82, 13.748], [8.234, 8.844, 11.098], [5.865, 3.174, 13.802], [6.906, 5.197, 12.452], [5.263, 8.869, 7.711], [1.558, 5.184, 10.597], [7.099, 9.685, 10.405], [6.665, 4.502, 8.859], [3.774, 6.832, 13.237], [1.78, 2.922, 9.254], [0.81, 10.486, 6.172], [10.443, 10.356, 12.374], [8.231, 9.89, 6.306], [2.036, 9.498, 12.754], [6.532, 6.637, 11.894], [8.991, 3.221, 16.459], [2.897, 0.384, 12.807], [0.596, 0.721, 8.558], [6.815, 3.575, 12.609], [10.589, 2.873, 14.358], [3.448, 6.298, 5.697], [4.139, 8.991, 5.407], [7.708, 7.712, 12.14], [3.383, 1.414, 11.638], [2.79, 8.121, 12.908], [2.056, 1.378, 8.876], [3.775, 6.59, 14.787], [9.235, 8.272, 9.918], [10.376, 3.903, 11.817], [6.549, 6.575, 10.247], [2.793, 2.931, 11.817], [10.434, 4.776, 10.469], [10.355, 1.435, 12.214], [1.498, 8.148, 5.278], [10.365, 4.466, 8.865], [9.885, 2.816, 12.92], [6.758, 9.815, 5.647], [2.825, 8.132, 7.488], [5.643, 3.614, 9.777], [8.307, 6.558, 8.158], [2.994, 7.885, 5.881], [4.118, 8.341, 9.832], [2.869, 0.786, 10.128], [2.93, 4.48, 11.221], [8.932, 0.849, 6.697], [9.006, 9.751, 12.182], [9.318, 9.075, 5.379], [3.603, 5.219, 6.958], [0.397, 2.699, 6.95], [4.455, 2.186, 7.345], [5.073, 0.924, 6.508], [4.214, 4.317, 10.178], [8.285, 2.958, 12.998], [5.297, 2.321, 8.744], [10.45, 8.149, 7.487], [1.056, 3.74, 8.058], [5.184, 7.229, 12.528], [9.045, 8.014, 8.316], [8.076, 9.159, 7.739], [2.312, 5.708, 24.416], [4.233, 9.878, 18.757], [9.308, 5.708, 24.413], [7.298, 6.961, 16.586], [7.397, 4.198, 18.851], [4.238, 5.821, 20.401], [2.392, 8.101, 16.922], [5.838, 8.386, 19.061], [9.301, 2.898, 24.472], [2.307, 0.457, 24.422], [0.559, 1.749, 24.05], [0.563, 0.496, 22.466], [7.642, 0.22, 20.282], [9.314, 9.587, 22.953], [9.313, 0.459, 24.424], [0.558, 3.222, 22.664], [4.06, 6.998, 24.048], [6.071, 1.619, 20.113], [7.175, 6.823, 18.556], [5.81, 8.147, 24.475], [7.539, 5.776, 20.288], [5.805, 0.457, 24.409], [2.391, 8.902, 18.77], [7.568, 0.49, 22.466], [2.311, 4.335, 22.945], [9.1, 6.996, 20.379], [2.314, 4.864, 20.654], [9.274, 4.485, 20.829], [5.623, 3.198, 18.938], [5.613, 8.115, 16.871], [9.305, 4.333, 22.946], [7.546, 5.744, 22.466], [0.262, 6.049, 20.464], [4.235, 0.617, 20.329], [3.608, 2.217, 19.302], [5.803, 4.337, 22.949], [2.312, 2.9, 24.473], [0.384, 5.015, 18.726], [2.31, 8.15, 24.474], [7.724, 5.731, 15.128], [0.938, 10.21, 18.522], [5.777, 9.692, 20.833], [7.564, 8.468, 22.663], [9.38, 9.848, 20.911], [5.805, 5.705, 24.427], [7.289, 9.681, 18.676], [4.048, 0.488, 22.461], [0.276, 5.117, 15.627], [5.811, 9.579, 22.945], [5.802, 2.898, 24.473], [5.616, 5.451, 16.643], [4.061, 8.464, 22.656], [3.287, 5.471, 12.444], [4.055, 1.748, 24.042], [2.205, 3.775, 18.766], [4.057, 3.212, 22.648], [5.743, 2.503, 17.134], [7.559, 6.997, 24.05], [0.563, 8.468, 22.653], [0.564, 5.745, 22.461], [7.552, 3.218, 22.654], [0.422, 0.572, 20.219], [0.563, 7.001, 24.044], [2.312, 9.586, 22.947], [4.064, 5.741, 22.464], [3.998, 6.573, 16.874], [0.941, 2.453, 19.759], [4.18, 4.605, 18.833], [7.556, 1.751, 24.044], [9.315, 8.148, 24.476], [3.972, 7.273, 18.931], [5.745, 4.486, 20.848], [2.523, 5.297, 17.216], [9.074, 1.307, 19.432], [9.165, 7.643, 16.541], [3.186, 3.501, 14.965], [9.953, 6.792, 13.68], [1.254, 7.441, 19.436], [9.359, 0.013, 16.572], [6.484, 3.137, 11.052], [5.876, 7.037, 20.635], [5.212, 10.25, 9.898], [2.365, 10.053, 20.722], [9.437, 3.309, 18.795], [4.635, 0.112, 15.919], [0.598, 6.667, 17.182], [1.081, 9.649, 11.408], [6.881, 3.834, 15.779]]}, "run_times": ["melt and quench of 2 cells with the learned potential PET-MAD, 64 runs (160 atoms): 2,176 to 5,678 s each on 4 vCPUs (AMD EPYC, Intel Xeon).", "r²SCAN relaxation in VASP, 126 runs (160 atoms): 1,190 to 7,216 s each on 16 vCPUs (AMD EPYC, Intel Xeon).", "HSE06 single point in VASP, 4 runs (160 atoms): 1,273 to 1,780 s each on 16 vCPUs (AMD EPYC, Intel Xeon)."]}